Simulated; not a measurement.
{"formula": "HfRhCu4", "space_group": "F-43m", "property": "relaxed structure and formation energy", "method": {"name": "r²SCAN", "program": "dft", "known_error": "On alloys and other crystals with few anions or none in our tests, it missed measured formation enthalpies by 0.05 eV per atom and volumes by 1.5% on average."}, "notes": ["A learned potential took the relaxation's first steps, and DFT finished it. No distortion of lower symmetry was looked for, except any that an order of spins or orbitals brings, so the crystal may be unstable against one.", "The values with spin–orbit coupling rest on a further run, with no atom moved. All the others leave it out.", "The hull is built from a list of measured and predicted phases of these elements, in the same method. Most of those were relaxed by a learned potential and then loosely by DFT, which in a few left the potential's cell as it was.", "In our tests the cohesive energies of 22 transition metals missed by 0.4 eV per atom on average, and a compound carries its elements' errors in proportion.", "The states at the Fermi level are averaged over about 0.1 eV.", "The formation energy is relative to hcp Hf, fcc Rh and fcc Cu.", "Our list of phases has no other structure of this formula, so none was compared."], "values": {"formation_energy_eV_per_atom": -0.302, "energy_above_hull_meV_per_atom": 16, "cohesive_energy_eV_per_atom": 4.87, "band_gap_eV": 0.0, "states_at_fermi_level_per_eV_per_atom": 0.74, "unenhanced_sommerfeld_coefficient_mJ_per_K2_per_mol_of_atoms": 1.75, "density_g_per_cm3": 11.33, "volume_Å3_per_atom": 13.09, "magnetic_order": "none", "formation_energy_with_spin_orbit_eV_per_atom": -0.303, "band_gap_with_spin_orbit_eV": 0.0, "states_at_fermi_level_with_spin_orbit_per_eV_per_atom": 0.74, "dimensions_of_bonding": 3, "is_polar": false, "nearest_neighbours_Å": {"Cu–Cu": 2.39, "Hf–Cu": 2.82, "Rh–Cu": 2.82}, "neighbours": {"Hf": "12 Cu at 2.82 Å and 4 Rh at 2.94 Å", "Rh": "12 Cu at 2.82 Å and 4 Hf at 2.94 Å", "Cu": "6 Cu (3 at 2.39 and 3 at 2.41 Å), 3 Rh at 2.82 Å and 3 Hf at 2.82 Å [icosahedron]"}, "lowest_mixture_of_other_formulas": [{"formula": "HfRhCu2", "space_group": "I4/mmm", "share_of_atoms": 0.667, "formation_energy_eV_per_atom": -0.478, "structure_is_from": "Alexandria"}, {"formula": "Cu", "share_of_atoms": 0.333}], "energy_above_that_mixture_meV_per_atom": 16}, "structure": {"cell": {"a": 6.797}, "sites": [["Hf", "4a", 0, 0, 0], ["Rh", "4c", 0.25, 0.25, 0.25], ["Cu", "16e", 0.6245, 0.6245, 0.6245]], "relaxed_in": "r²SCAN", "before_relaxation": {"source": "a calculated one from the Alexandria database", "space_group": "F-43m", "cell": {"a": 6.865}, "sites": [["Hf", "4a", 0, 0, 0], ["Rh", "4c", 0.25, 0.25, 0.25], ["Cu", "16e", 0.6246, 0.6246, 0.6246]]}}, "notes_on_the_results": {"notes": ["The relaxed crystal is itself among the listed phases, one built by analogy with a form of ZrRhCu₄.", "No lower state came from starting with parallel or opposed spins."]}, "run_times": {"relaxation_and_ground_state": ["The learned potential PET-MAD, first guess at the structure, which DFT may not use (6 atoms): 13 s on 4 vCPUs (AMD EPYC).", "r²SCAN single point, 9 runs: from 5 s (6 atoms, 432 k-points, light settings) to 49 s (12 atoms, 256 k-points, spin-polarised, light settings) on 4 vCPUs, summing to 2.8 min.", "r²SCAN relaxation (6 atoms, 8×8×8 k-mesh, 4 steps): 27 s on 4 vCPUs (AMD EPYC).", "r²SCAN single point with band energies (6 atoms, 8×8×8 k-mesh, bands at 108 k-points): 21 s on 4 vCPUs (AMD EPYC).", "r²SCAN single point with density of states (6 atoms, 6×6×6 k-mesh, 12×12×12 k-mesh for the density of states): 10 s on 4 vCPUs (AMD EPYC).", "r²SCAN+SOC single point with density of states (6 atoms, 6×6×6 k-mesh, 12×12×12 k-mesh for the density of states): 16 s on 16 vCPUs (AMD EPYC).", "Together these used 20 vCPU-minutes."]}}